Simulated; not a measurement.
{"formula": "FrNpSe3", "space_group": "Pm-3m", "property": "relaxed structure and formation energy", "method": {"name": "r²SCAN+rVV10", "program": "dft", "known_error": "On compounds of Pa to Cm in our tests, with or without rVV10, it missed over 50 measured formation enthalpies by 0.07 to 0.08 eV per atom and 147 volumes by 2.2% on average."}, "notes": ["DFT took every step of the relaxation. No distortion of lower symmetry was looked for, except any that an order of spins or orbitals brings, so the crystal may be unstable against one.", "The values with spin–orbit coupling rest on a further run, with no atom moved and the spins started along c. All the others leave it out. With Pa to Cm we haven't tested the coupling's effect on the formation energy against measurement, and it can differ much between functionals and between programs.", "The hull is built from a list of measured and predicted phases of these elements, in the same method. Most of those were relaxed by a learned potential and then loosely by DFT, which in a few left the potential's cell as it was.", "The states at the Fermi level are averaged over about 0.1 eV.", "Our list of phases has no other structure of this formula, so none was compared.", "Nearly all the compounds of Fr from which the hull is built are copies of like elements' compounds, so a missing competing phase is likelier than usual.", "A partly filled 5f shell has several states in r²SCAN, and a calculation can end in one that is up to 0.1 eV per atom above the lowest, with another gap and another ranking of the magnetic orders.", "The moments on neptunium are the spins alone, without the orbital moment, which opposes the spin and is usually as large or larger. The real moments on neptunium, and their order, may be quite different, or they may vanish.", "Francium and neptunium have no stable isotopes, so this crystal is radioactive.", "r²SCAN+rVV10 can give a metal moments that are too large, or that the real one lacks, and can choose the wrong order."], "caution": "Some of these results are doubtful; see the notes after them.", "values": {"formation_energy_eV_per_atom": -1.383, "energy_above_hull_meV_per_atom": 62, "band_gap_eV": 0.0, "states_at_fermi_level_per_eV_per_atom": 0.28, "unenhanced_sommerfeld_coefficient_mJ_per_K2_per_mol_of_atoms": 0.66, "density_g_per_cm3": 6.96, "volume_Å3_per_atom": 33.25, "magnetic_order": "ferromagnetic", "kind_of_order_is_decided_in_this_method": true, "net_moment_μB_per_formula_unit": 2.0, "formation_energy_with_spin_orbit_eV_per_atom": -1.359, "band_gap_with_spin_orbit_eV": 0.0, "states_at_fermi_level_with_spin_orbit_per_eV_per_atom": 0.52, "dimensions_of_bonding": 3, "is_polar": false, "nearest_neighbours_Å": {"Np–Se": 2.75, "Fr–Se": 3.89}, "neighbours": {"Fr": "12 Se at 3.89 Å [FrSe₁₂ cuboctahedron]", "Np": "6 Se at 2.75 Å [NpSe₆ octahedron]", "Se": "2 Np at 2.75 Å (180° apart) and 4 Fr at 3.89 Å"}, "lowest_mixture_of_other_formulas": [{"formula": "FrNp2Se6", "space_group": "Immm", "share_of_atoms": 0.514, "formation_energy_eV_per_atom": -1.372, "structure_is_by_analogy": true}, {"formula": "FrNpSe2", "space_group": "P6_3/mmc", "share_of_atoms": 0.343, "formation_energy_eV_per_atom": -1.759, "structure_is_by_analogy": true}, {"formula": "Fr2Se3", "space_group": "Cmc2_1", "share_of_atoms": 0.143, "formation_energy_eV_per_atom": -0.955, "structure_is_by_analogy": true}], "energy_above_that_mixture_meV_per_atom": 62}, "structure": {"cell": {"a": 5.499}, "sites": [["Fr", "1a", 0, 0, 0], ["Np", "1b", 0.5, 0.5, 0.5], ["Se", "3c", 0, 0.5, 0.5]], "relaxed_in": "r²SCAN+rVV10", "before_relaxation": {"source": "a guess, made by putting other elements into another crystal's structure, with its cell estimated from like compounds, by learned potentials and a fit to DFT's volumes", "space_group": "Pm-3m", "cell": {"a": 5.556}, "sites": [["Fr", "1a", 0, 0, 0], ["Np", "1b", 0.5, 0.5, 0.5], ["Se", "3c", 0, 0.5, 0.5]]}}, "notes_on_the_results": {"notes": ["Through its 6 Se, Np shares corners with 6 Np (Np–Se–Np 180°). That count leaves out Fr.", "The formation energy is relative to bcc Fr (a calculated form, as the solid has never been made), α-Np and trigonal Se.", "The relaxed crystal is itself among the listed phases, one built by analogy with a form of CsNpSe₃.", "It has no gap, as the valence and conduction bands overlap, by at least 0.33 eV. r²SCAN puts the filled 5f levels of neptunium too high and the empty ones too low, which can close a gap, and then makes its magnetic order unreliable.", "With spin–orbit coupling it has no gap, as the valence and conduction bands, of both spins together, overlap by at least 1.28 eV. Without it there is none, as they overlap by at least 0.33 eV. The two overlaps come from different k-points, so a change in them needn't all be the coupling's. Spin–orbit coupling's change in the states at the Fermi level is so large that it may come from a sharp peak in the density of states, and is then unreliable."]}, "run_times": {"relaxation_and_ground_state": ["r²SCAN+rVV10 single point, 7 runs: from 10 s (5 atoms, 256 k-points, light settings) to 2.1 min (10 atoms, 128 k-points, spin-polarised, light settings) on 4 vCPUs (Intel Xeon), summing to 5.8 min.", "r²SCAN+rVV10 single point, 3 runs (spin-polarised): from 58 s (20 atoms, 64 k-points, light settings) to 3.3 min (10 atoms, 294 k-points) on 16 vCPUs (Intel Xeon), summing to 6.6 min.", "r²SCAN+rVV10 relaxation, 2 runs (spin-polarised, 4 steps): 40 s (5 atoms, 256 k-points) and 1.8 min (10 atoms, 128 k-points) on 16 vCPUs (Intel Xeon).", "r²SCAN+rVV10 single point with band energies, 2 runs (5 atoms, 9×9×9 k-mesh, spin-polarised): 29 s (bands at 68 k-points) and 50 s (bands at 176 k-points) on 16 vCPUs (Intel Xeon).", "r²SCAN+rVV10 single point with band energies (5 atoms, 9×9×9 k-mesh, bands at 11 k-points, spin-polarised): 1.8 min on 4 vCPUs (Intel Xeon).", "r²SCAN+rVV10 single point with density of states (5 atoms, 108 k-points, 864-point k-mesh for the density of states, spin-polarised): 69 s on 4 vCPUs (Intel Xeon).", "r²SCAN+rVV10+SOC single point with density of states (5 atoms, 108 k-points, 864-point k-mesh for the density of states): 2.5 min on 16 vCPUs (Intel Xeon).", "r²SCAN+rVV10+SOC single point with band energies (5 atoms, 108 k-points, bands at 14 k-points): 7.7 min on 4 vCPUs (Intel Xeon).", "Together these used 4.5 vCPU-hours."]}}